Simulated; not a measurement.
{"formula": "Mg2Au3Bi", "space_group": "P4/mmm", "property": "Bader charges", "method": {"name": "r²SCAN, with Bader's analysis of the density", "program": "our DFT code", "known_error": "In our tests on over 100 crystals, our DFT code's and VASP's mean charges of an element differed by 0.01 e in the median, and by about 0.3 e at most, in perchlorates, where our DFT code's match a calculation with all the electrons."}, "notes": ["Sites are numbered by element in the order of the structure's list, and are given only where an element's atoms differ by 0.05 e or more.", "A Bader charge is not an oxidation state: in a salt it's usually smaller, and in an alloy it also counts how the atoms share the space.", "Our own script averages the atoms' charges, and gives any maximum of the density on a bond between two like atoms of a non-metal or metalloid to those atoms.", "Electrons between the atoms, as in an electride, count as an atom's unless the density has a maximum there.", "The values leave out spin–orbit coupling."], "values": {"mean_charges_e": {"Mg": 1.63, "Au": -1.21, "Bi": 0.36}, "charges_of_unlike_sites_e": {"Au1": -1.5, "Au2": -1.06}, "mean_basin_volumes_Å3": {"Mg": 5.7, "Au": 27.3, "Bi": 25.1}}, "structure": {"cell": {"a": 3.383, "c": 10.356}, "sites": [["Mg", "2g", 0, 0, 0.1523], ["Au", "1c", 0.5, 0.5, 0], ["Au", "2h", 0.5, 0.5, 0.2902], ["Bi", "1b", 0, 0, 0.5]], "relaxed_in": "r²SCAN", "starting_structure": "a calculated one from the Alexandria database"}, "ground_state": {"method": "r²SCAN", "program": "our DFT code", "energy_above_hull_meV_per_atom": 81, "magnetic_order": "none"}, "run_times": {"this_property": ["Our DFT code, r²SCAN single point with Bader charges (6 atoms, 726 k-points): 16 s on 4 vCPUs (AMD EPYC)."]}}